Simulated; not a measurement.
{"formula": "Rb3AcBr6", "space_group": "P2_1/c", "property": "relaxed structure and formation energy", "method": {"name": "r²SCAN+rVV10", "program": "dft", "known_error": "On compounds with a large volume per atom in our tests, it missed measured formation enthalpies by 0.06 eV per atom and volumes by 1.7% on average."}, "notes": ["A learned potential took the relaxation's first steps, and DFT finished it. No distortion of lower symmetry was looked for, except any that an order of spins or orbitals brings, so the crystal may be unstable against one.", "The values with spin–orbit coupling rest on a further run, with no atom moved. All the others leave it out.", "The hull is built from a list of measured and predicted phases of these elements, in the same method. Most of those were relaxed by a learned potential and then loosely by DFT, which in a few left the potential's cell as it was.", "A label such as Rb1 counts that element's sites, in the structure's order.", "The formation energy is relative to bcc Rb, fcc Ac and solid Br₂.", "Our list of phases has no other structure of this formula, so none was compared.", "Actinium has no stable isotope, so this crystal is radioactive.", "The gap of a halide in r²SCAN+rVV10 is typically 25 to 35% too narrow, by our tests."], "structure": {"cell": {"a": 8.035, "b": 8.856, "c": 13.506, "beta": 121.94}, "sites": [["Rb", "2a", 0, 0, 0], ["Rb", "4e", 0.2018, 0.0885, 0.7399], ["Ac", "2d", 0.5, 0, 0.5], ["Br", "4e", 0.1354, 0.1732, 0.4431], ["Br", "4e", 0.2544, 0.7136, 0.4167], ["Br", "4e", 0.4113, 0.0698, 0.2576]], "relaxed_in": "r²SCAN+rVV10", "before_relaxation": {"source": "a calculated one from the Alexandria database", "space_group": "P2_1/c", "cell": {"a": 8.374, "b": 8.908, "c": 14.294, "beta": 123.63}, "sites": [["Rb", "2a", 0, 0, 0], ["Rb", "4e", 0.2089, 0.0751, 0.7391], ["Ac", "2d", 0.5, 0, 0.5], ["Br", "4e", 0.1489, 0.1828, 0.4393], ["Br", "4e", 0.2446, 0.7207, 0.4165], ["Br", "4e", 0.4073, 0.0661, 0.2659]]}}, "values": {"formation_energy_eV_per_atom": -2.118, "energy_above_hull_meV_per_atom": 60, "cohesive_energy_eV_per_atom": 3.64, "band_gap_eV": 5.07, "gap_is_direct": false, "least_direct_gap_eV": 5.12, "density_g_per_cm3": 3.92, "volume_Å3_per_atom": 40.77, "magnetic_order": "none", "formation_energy_with_spin_orbit_eV_per_atom": -2.114, "band_gap_with_spin_orbit_eV": 4.99, "least_direct_gap_with_spin_orbit_eV": 4.99, "dimensions_of_bonding": 3, "is_polar": false, "nearest_neighbours_Å": {"Ac–Br": 3.02, "Rb–Br": 3.32}, "neighbours": {"Rb1": "6 Br (2 at 3.32, 2 at 3.35 and 2 at 3.38 Å) [RbBr₆ octahedron, angles 79 to 101°]", "Rb2": "7 Br at 3.39 to 3.83 Å [1 more Br at 4.52 Å]", "Ac": "6 Br (4 at 3.02 and 2 at 3.04 Å) [AcBr₆ octahedron]", "Br1": "1 Ac at 3.02 Å and 4 Rb at 3.32 to 3.83 Å", "Br2": "1 Ac at 3.04 Å and 3 Rb (1 at 3.38, 1 at 3.46 and 1 at 3.57 Å)", "Br3": "1 Ac at 3.02 Å and 3 Rb (1 at 3.35, 1 at 3.39 and 1 at 3.41 Å)"}, "lowest_mixture_of_other_formulas": [{"formula": "Rb2AcBr5", "space_group": "Pnma", "share_of_atoms": 0.8, "formation_energy_eV_per_atom": -2.226, "structure_is_by_analogy": true}, {"formula": "RbBr", "space_group": "Pm-3m", "share_of_atoms": 0.2, "formation_energy_eV_per_atom": -1.985, "structure_is_from": "the Materials Project"}], "energy_above_that_mixture_meV_per_atom": 60}, "notes_on_the_results": {"notes": ["The RbBr in the mixture lies 3 meV per atom below its usual form, which is in space group Fm-3m (COD 9009737).", "No moments survive from a start with parallel spins.", "The band gap is indirect, from the zone-boundary point k = (0.5, 0, 0) to Γ. The least direct gap lies at Γ. Here k is in the reciprocal axes of the conventional cell."]}, "run_times": {"relaxation_and_ground_state": ["The learned potential PET-MAD, first guess at the structure, which DFT may not use (20 atoms): 8 s on 4 vCPUs (AMD EPYC).", "r²SCAN+rVV10 single point (20 atoms, 12 k-points, spin-polarised): 75 s on 16 vCPUs (Intel Xeon).", "r²SCAN+rVV10 single point (20 atoms, 8 k-points): 48 s on 4 vCPUs (Intel Xeon).", "r²SCAN+rVV10 relaxation, 2 runs (20 atoms): 50 s (60 k-points, 2 steps) and 4.3 min (12 k-points, 11 steps) on 16 vCPUs (Intel Xeon).", "r²SCAN+rVV10 single point with band energies, 2 runs (20 atoms, 12 k-points): 76 s (bands at 56 k-points) and 79 s (bands at 42 k-points) on 16 vCPUs (Intel Xeon).", "r²SCAN+rVV10+SOC single point with band energies (20 atoms, 8 k-points, bands at 13 k-points): 3.3 min on 16 vCPUs (Intel Xeon).", "Together these used 3.3 vCPU-hours."]}}